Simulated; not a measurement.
{"title": "Selective deposition: binding and first reactions of RuCp₂ [bis(cyclopentadienyl)ruthenium] on AlN(0001), with NH₂ on three in four of the top Al atoms and NH₃ on the rest", "notation": "A star marks what is bound to the surface. Cp is cyclopentadienyl.", "series": [{"series": "Selective deposition: RuCp₂ [bis(cyclopentadienyl)ruthenium] on each surface", "what_changes": "the surface"}, {"series": "Selective deposition: each precursor on AlN(0001), with NH₂ on three in four of the top Al atoms and NH₃ on the rest", "what_changes": "the precursor"}], "method": {"slab": "The slab was cut from the bulk crystal, with 4 bilayers, and H on three in four of the back's N atoms, which fills its bands. The lowest 2 bilayers and those H are held. The best arrangements from annealing with the learned potential PET-MAD-S were at most 0.01 eV lower in DFT. For this record DFT relaxed all but the 57 held atoms of the slab's 144 (Al₄₈N₆₀H₃₆), in a periodic cell of 10.75 by 10.75 Å at 120° (1.00 nm²) that is 32.5 Å high.", "dft": "Plane-wave PAW DFT, with a cutoff of 510 eV (around which the plane waves fade out), the Γ point alone, Gaussian smearing of 0.01 eV and a dipole correction. Each gas is one molecule in a box, at the same cutoff. Structures were converged on r²SCAN+rVV10's own forces, to 0.03 eV/Å unless a doubt says otherwise, by our optimiser, in which a learned potential only chooses the next point. Each energy is then a single point with a search for lower electronic states, magnetic ones included. The values in HSE06-D3(BJ), optB88-vdW, rev-vdW-DF2 and ωB97M-V are such single points on r²SCAN+rVV10's structures, and not those methods' own minima or saddles. ωB97M-V was run only where r²SCAN+rVV10 gives the slab a gap of over 1.2 eV in all the states concerned.", "search_for_poses": "Poses of the whole molecule were proposed by the learned potential PET-MAD-S 1.6.0 and another learned potential, from 240 starts and by brief heating. DFT relaxed 6 of the lowest. The bound state is the lowest that stayed whole, of those and of the reactions' own starts, and a lower one may exist.", "search_for_reactions": "The sorts of reaction were chosen by rule, from the molecule's groups and the face's sites. Each was searched with the potential PET-MAD (PET-MAD-S 1.6, learned from r²SCAN without spin), with D3(BJ) added, from many docked starts at a few sites of each kind and from the lowest poses, by climbing from half-made bonds and by driving them. A second search with a learned potential proposed further paths. DFT followed the likeliest paths of the likeliest sorts, going by their tops and by how firmly their products are held. A product is its own path's, and a lower one may lie at another site. A saddle has a negative curvature in DFT, and was followed down on both sides. No barrier was searched for between the gas, the bound state and a path's own start. A lower path, or another reaction altogether, may exist.", "warnings": "The optimiser's points go through the program's interface for dynamics, which can warn of a trajectory's energy whenever the search jumps to an unrelated structure. A real change of electronic state at a given structure shows against its single point, and is then listed as a doubt.", "states": "All of these are r²SCAN+rVV10's, unless a key names another method. An atom's number is its place in the cell, and a bonded neighbour is any atom within about 1.3 times the sum of the covalent radii, which at a saddle can be a mere contact. Energies count from the surface before the step, with any arriving gas far away. An imaginary wavenumber is from DFT's curvature along a direction that the optimiser's model gave, so its size is a lower limit. A slab's gap and edges are those of the whole thin slab at its k-points, surface states and underside included, so they aren't the material's own. Where a molecule has no bound empty level, its LUMO is a state of its box. The dipole is the whole cell's, and is positive where its positive end is on top. Lists of vibrations hold the other atoms still, and so can give a smaller imaginary one. Positions are those of the molecule and the atoms that hold it, with the vacuum along +z."}, "known_errors": ["This method's transition states missed our check against measurements: r²SCAN+rVV10 put 18 of 19, mostly of small molecules on silicon and metals, lower against the gas than experiments do, and was off by 0.38 eV on average (76% of their mean size, or 3.7 decades in a rate at 250 °C), and rev-vdW-DF2 by 0.30 eV (59%). A second check judged r²SCAN+rVV10's mean errors by pass marks that we fixed beforehand. Its measurements are mostly of small molecules, and its desorptions mostly of weakly bound ones, near 200 K. The 55 free-energy barriers to desorption from metals were 22% off, mostly too high, which passes, but is no better than guessing one value for all (rev-vdW-DF2 was 30% off, mostly too low, and misses). Without Au and Ag r²SCAN+rVV10's error is 32%, which would miss. The 31 on bare oxides and graphite were 18% off, which passes (rev-vdW-DF2 was 29% off, and misses). The 20 prefactors of desorption were 1.5 decades off, mostly too high, which only just passes, but is no better than guessing one value for all. The 16 free-energy barriers to a first reaction on metals were 26% off, mostly too low, which misses (rev-vdW-DF2 was 26% off, mostly too low, and misses). The 14 free-energy barriers to a layer's decomposition on metals were 51% off, mostly too high, which misses, and is no better than guessing one value for all (rev-vdW-DF2 was 50% off, and misses). The worst was four times too high, in a perfect layer that left its fragments no free site, and 3 more layers gave no value. The 10 chances that a precursor reacts at a collision were 4.2 decades off, too high in 8, which misses, and is no better than guessing one value for all (rev-vdW-DF2 was 4.0 decades off, too high in 8, and misses). About half of those references are our estimates from the dose that saturates a face, whereas the calculation is for its best site. The 12 chances that H₂ or CH₄ reacts at a collision with a metal were 1.6 decades off, too high in 12, which passes (rev-vdW-DF2 was 1.0 decades off, too high in 10, and passes). The 43 full layers' densities were 27% off, which misses. On metals the outcome was right for 42 of 43 molecules that react on heating, and 18 of 27 that leave whole, which misses. Another 5 of its slowest cases hadn't ended. No rate was checked for a precursor of Mo, Ru or Hf, on a native oxide, or for any precursor on a layer.", "In r²SCAN+rVV10, 39 bound states moved by 0.02 eV on average (1% of the binding), and by 0.2 eV at most. The tops of 34 fastest reactions moved by 0.11 eV (11% of the barrier): four were lower by 0.1 to 0.5 eV, and three were higher, the worst by 0.8 and 1.2 eV. Once a slower reaction's top fell by 0.5 eV, which made it the fastest. Both searches share their potentials and their rules for sites, so they can miss the same path.", "Outside the rates, energies are electronic ones, extrapolated to no smearing, with no zero-point, thermal or entropy terms and no spin–orbit coupling. They hold for this slab and coverage, and the slab's size wasn't varied for this case.", "The face is one ideal slab, without steps, defects or impurities other than any that its description names, and it carries one such molecule in each cell.", "These are calculated steps on ideal slabs, and no forecast of whether or where a film grows, even where the methods agree. A rule that we built on such steps called 22 of 50 published cases of selective deposition rightly (44%), where always saying “no selectivity” gets 25."], "doubts": ["Some of these results are doubtful; see the notes after them."], "binding": {"value": {"quantity": "adsorption energy, which is negative where it binds. With its sign turned it's the barrier to desorption, if none lies in the way of adsorption", "eV": {"r²SCAN+rVV10": -0.56, "HSE06-D3(BJ)": -0.59, "optB88-vdW": -0.65, "rev-vdW-DF2": -0.47, "ωB97M-V": -0.65}, "agreement": "The slab's 5 methods with dispersion agree on the sign, and span 0.18 eV, or 32% of r²SCAN+rVV10's value."}, "relaxed_poses_above_the_lowest_in_r²SCAN+rVV10_eV": "0.00, 0.02, 0.03, 0.03, 0.03, 0.05. These are the relaxations' own energies, before any search for a lower magnetic state.", "held_by": "no bond or hydrogen bond, going by distances", "shortest_distances_Å": {"its H to the face's H": 2.21}, "states": {"the surface alone": {"bonded_neighbours_Å": {"H115": "N113 1.02", "N139": "H141 1.01, H140 1.02, Al95 1.87"}, "bader_charges_e": {"H115": 0.38, "N139": -1.53}, "gap_eV": {"r²SCAN+rVV10": 2.88, "HSE06-D3(BJ)": 3.47}, "band_edges_from_the_vacuum_eV": {"r²SCAN+rVV10": {"highest_filled": -5.23, "lowest_empty": -2.35}, "HSE06-D3(BJ)": {"highest_filled": -5.87, "lowest_empty": -2.41}}, "dipole_e_Å": -0.86}, "the free molecule": {"bonded_neighbours_Å": {"Ru145": "10 C at 2.18 to 2.18", "H155": "C150 1.08", "H163": "C158 1.08"}, "bader_charges_e": {"Ru145": 0.66, "H155": 0.04, "H163": 0.04}, "homo_lumo_gap_eV": {"r²SCAN+rVV10": 4.29, "HSE06-D3(BJ)": 5.16}}, "the bound molecule": {"bonded_neighbours_Å": {"H115": "N113 1.02", "N139": "H141 1.01, H140 1.02, Al95 1.86", "Ru145": "10 C at 2.18 to 2.18", "H155": "C150 1.08", "H163": "C158 1.08"}, "bader_charges_e": {"H115": 0.38, "N139": -1.54, "Ru145": 0.66, "H155": 0.05, "H163": 0.06, "sum over the atoms from the gas": -0.02}, "gap_eV": {"r²SCAN+rVV10": 2.2, "HSE06-D3(BJ)": 2.9}, "dipole_e_Å": -0.96}}, "vibrations": {"method": "r²SCAN+rVV10, harmonic, with imaginary wavenumbers written as negative", "moving_atoms": "C10H10Ru", "zero_point_energy_less_the_reactants_eV": 0.02, "wavenumbers_per_cm": [3236, 3233, 3226, 3223, 3223, 3214, 3212, 3205, 3196, 3186, 1437, 1436, 1432, 1430, 1385, 1384, 1364, 1363, 1281, 1269, 1122, 1119, 1084, 1071, 1062, 1061, 1025, 1017, 1011, 1004, 917, 901, 892, 886, 863, 851, 849, 847, 835, 823, 820, 816, 811, 804, 608, 606, 598, 598, 458, 455, 392, 391, 382, 331, 154, 151, 77, 57, 54, 42, 24, 18, 14]}, "positions_Å": "Al95 12.54 -3.10 15.07; N113 12.56 0.05 16.93; H115 11.66 0.46 17.19; N139 12.48 -3.10 16.93; H140 12.58 -4.08 17.22; H141 13.27 -2.65 17.38; Ru145 9.92 -1.27 21.16; C146 11.11 0.50 21.57; C147 10.00 0.46 22.47; C148 8.80 0.52 21.70; C149 9.17 0.59 20.32; C150 10.60 0.58 20.24; H151 12.15 0.48 21.85; H152 10.06 0.40 23.55; H153 7.80 0.51 22.09; H154 8.48 0.65 19.49; H155 11.19 0.64 19.34; C156 9.93 -3.13 22.30; C157 11.07 -3.10 21.44; C158 10.60 -3.05 20.09; C159 9.17 -3.04 20.12; C160 8.76 -3.09 21.49; H161 9.95 -3.17 23.38; H162 12.10 -3.13 21.75; H163 11.22 -3.03 19.21; H164 8.50 -3.00 19.27; H165 7.74 -3.09 21.85"}, "reactions": [{"sort": "exchange of its C₅H₅ with the face's N–H", "equation": "N–H* + RuCp₂ → N–Ru(C₅H₅)* + CpH", "reacting_bonds": {"where_the_path's_search_began": "at an NH₂ bonded to one Al, with the proton of a neighbour, an NH₃ bonded to one Al", "bonds_to_form": ["H123–C156", "Ru145–N133"], "bonds_to_break": ["N122–H123"], "bonds_free_to_break_or_stay": ["Ru145–C156", "Ru145–C157", "Ru145–C158", "Ru145–C159", "Ru145–C160"]}, "outcome": "Two saddles were found on the path. The product has a lower form, which DFT relaxed from another start, and the way to it wasn't calculated.", "values": [{"quantity": "barrier, from the bound molecule to the highest saddle", "eV": {"r²SCAN+rVV10": 3.63, "HSE06-D3(BJ)": 3.82, "optB88-vdW": 3.47, "rev-vdW-DF2": 3.55}, "agreement": "The slab's 4 methods with dispersion span 0.35 eV, or 10% of r²SCAN+rVV10's value."}, {"quantity": "energy of the highest saddle, from the reactants apart", "eV": {"r²SCAN+rVV10": 3.06, "HSE06-D3(BJ)": 3.23, "optB88-vdW": 2.82, "rev-vdW-DF2": 3.09}, "agreement": "The slab's 4 methods with dispersion agree on the sign, and span 0.41 eV, or 13% of r²SCAN+rVV10's value."}, {"quantity": "energy of the path's last minimum, from the reactants apart. It lies near or above the products apart, and no barrier between the two is known", "eV": {"r²SCAN+rVV10": 2.99, "HSE06-D3(BJ)": 3.14, "optB88-vdW": 2.73, "rev-vdW-DF2": 3.02}, "agreement": "The slab's 4 methods with dispersion agree on the sign, and span 0.41 eV, or 14% of r²SCAN+rVV10's value."}, {"quantity": "reaction energy with the by-product in the gas, from the reactants apart", "eV": {"r²SCAN+rVV10": 1.18, "HSE06-D3(BJ)": 1.1, "optB88-vdW": 1.0, "rev-vdW-DF2": 1.21}, "agreement": "The slab's 4 methods with dispersion agree on the sign, and span 0.21 eV, or 18% of r²SCAN+rVV10's value."}, {"quantity": "the same, with the product in its settled form", "eV": {"r²SCAN+rVV10": 1.02, "HSE06-D3(BJ)": 0.94, "optB88-vdW": 0.84, "rev-vdW-DF2": 1.05}, "agreement": "The slab's 4 methods with dispersion agree on the sign, and span 0.21 eV, or 21% of r²SCAN+rVV10's value."}], "states": [{"state": "the path's start", "is": "a minimum", "energy_eV": -0.54, "lengths_Å": {"H123–C156": 3.37, "Ru145–N133": 4.27, "N122–H123": 1.02, "Ru145–C156": 2.18, "Ru145–C157": 2.18, "Ru145–C158": 2.18, "Ru145–C159": 2.18, "Ru145–C160": 2.18}, "bonded_neighbours_Å": {"N122": "H123 1.02, H124 1.04, H125 1.04, Al90 1.94", "H123": "N122 1.02", "N133": "H135 1.01, H134 1.02, Al93 1.86", "Ru145": "10 C at 2.18 to 2.18", "C156": "H161 1.08, C157 1.43, C160 1.43, Ru145 2.18", "C157": "H162 1.08, C158 1.43, C156 1.43, Ru145 2.18", "C158": "H163 1.08, C157 1.43, C159 1.43, Ru145 2.18", "C159": "H164 1.08, C160 1.43, C158 1.43, Ru145 2.18", "C160": "H165 1.08, C159 1.43, C156 1.43, Ru145 2.18"}, "bader_charges_e": {"N122": -1.43, "H123": 0.42, "N133": -1.53, "Ru145": 0.67, "C156": -0.12, "C157": -0.11, "C158": -0.11, "C159": -0.11, "C160": -0.11, "sum over the atoms from the gas": -0.02}, "gap_eV": {"r²SCAN+rVV10": 2.15, "HSE06-D3(BJ)": 2.84}, "dipole_e_Å": -0.98}, {"state": "saddle 1", "is": "a saddle", "energy_eV": 1.96, "lengths_Å": {"H123–C156": 3.16, "Ru145–N133": 3.04, "N122–H123": 1.02, "Ru145–C156": 2.39, "Ru145–C157": 3.04, "Ru145–C158": 3.13, "Ru145–C159": 2.55, "Ru145–C160": 2.16}, "angles_deg": {"N122–H123–C156": 98, "Ru145–C156–H123": 108, "C156–Ru145–N133": 94, "C157–Ru145–N133": 121, "C158–Ru145–N133": 132, "C159–Ru145–N133": 114, "C160–Ru145–N133": 85}, "imaginary_wavenumber_per_cm": 28, "bonded_neighbours_Å": {"N122": "H123 1.02, H125 1.03, H124 1.04, Al90 1.92", "H123": "N122 1.02", "N133": "H135 1.02, H134 1.03, Al93 1.89", "Ru145": "C148 2.07, C149 2.11, C147 2.11, C160 2.16, C150 2.17, C146 2.17, C156 2.39", "C156": "H161 1.08, C160 1.43, C157 1.44, Ru145 2.39", "C157": "H162 1.08, C158 1.38, C156 1.44", "C158": "H163 1.08, C157 1.38, C159 1.43", "C159": "H164 1.08, C160 1.42, C158 1.43", "C160": "H165 1.08, C159 1.42, C156 1.43, Ru145 2.16"}, "bader_charges_e": {"N122": -1.42, "H123": 0.43, "N133": -1.54, "Ru145": 0.65, "C156": -0.16, "C157": -0.05, "C158": -0.05, "C159": -0.1, "C160": -0.2}, "gap_eV": {"r²SCAN+rVV10": 1.3, "HSE06-D3(BJ)": 1.77}, "dipole_e_Å": -1.23}, {"state": "intermediate 1", "is": "a minimum", "energy_eV": 1.75, "lengths_Å": {"H123–C156": 2.85, "Ru145–N133": 2.53, "N122–H123": 1.02, "Ru145–C156": 2.31, "Ru145–C157": 3.19, "Ru145–C158": 3.62, "Ru145–C159": 3.17, "Ru145–C160": 2.29}}, {"state": "saddle 2", "is": "a saddle", "energy_eV": 3.06, "lengths_Å": {"H123–C156": 1.25, "Ru145–N133": 2.35, "N122–H123": 1.51, "Ru145–C156": 2.45, "Ru145–C157": 3.49, "Ru145–C158": 3.92, "Ru145–C159": 3.32, "Ru145–C160": 2.24}, "angles_deg": {"N122–H123–C156": 151, "Ru145–C156–H123": 114, "C156–Ru145–N133": 96, "C157–Ru145–N133": 115, "C158–Ru145–N133": 126, "C159–Ru145–N133": 120, "C160–Ru145–N133": 102}, "imaginary_wavenumber_per_cm": 546, "bonded_neighbours_Å": {"N122": "H125 1.02, H124 1.03, Al90 1.87", "H123": "C156 1.25", "N133": "H135 1.02, H134 1.04, Al93 1.97, Ru145 2.35", "Ru145": "C147 2.09, C149 2.10, C148 2.11, C146 2.12, C150 2.16, C160 2.24, C156 2.45, N133 2.35", "C156": "H161 1.12, H123 1.25, C157 1.45, C160 1.49, Ru145 2.45", "C157": "H162 1.08, C158 1.38, C156 1.45", "C158": "H163 1.08, C157 1.38, C159 1.42", "C159": "H164 1.08, C160 1.39, C158 1.42", "C160": "H165 1.09, C159 1.39, C156 1.49, Ru145 2.24"}, "bader_charges_e": {"N122": -1.47, "H123": 0.32, "N133": -1.53, "Ru145": 0.75, "C156": -0.2, "C157": -0.05, "C158": -0.04, "C159": -0.04, "C160": -0.17}, "gap_eV": {"r²SCAN+rVV10": 1.82, "HSE06-D3(BJ)": 2.78}, "dipole_e_Å": -0.76}, {"state": "the path's end", "is": "a minimum", "energy_eV": 2.99, "lengths_Å": {"H123–C156": 1.12, "Ru145–N133": 2.29, "N122–H123": 2.01, "Ru145–C156": 2.51, "Ru145–C157": 3.54, "Ru145–C158": 3.92, "Ru145–C159": 3.31, "Ru145–C160": 2.27}, "bonded_neighbours_Å": {"N122": "H125 1.02, H124 1.02, Al90 1.84", "H123": "C156 1.12", "N133": "H135 1.03, H134 1.04, Al93 1.98, Ru145 2.29", "Ru145": "C147 2.09, C149 2.11, C146 2.12, C148 2.13, C150 2.16, C160 2.27, C156 2.51, N133 2.29", "C156": "H123 1.12, H161 1.13, C157 1.47, C160 1.50, Ru145 2.51", "C157": "H162 1.08, C158 1.36, C156 1.47", "C158": "H163 1.08, C157 1.36, C159 1.43", "C159": "H164 1.08, C160 1.38, C158 1.43", "C160": "H165 1.09, C159 1.38, C156 1.50, Ru145 2.27"}, "bader_charges_e": {"N122": -1.51, "H123": 0.18, "N133": -1.52, "Ru145": 0.77, "C156": -0.09, "C157": -0.04, "C158": -0.04, "C159": -0.03, "C160": -0.15}, "gap_eV": {"r²SCAN+rVV10": 1.52, "HSE06-D3(BJ)": 2.5}, "dipole_e_Å": -0.47}, {"state": "the surface after the step", "is": "a minimum", "lengths_Å": {"Ru145–N133": 2.21}, "bonded_neighbours_Å": {"N122": "H124 1.01, H125 1.02, Al90 1.87, Ru145 2.18", "N133": "H135 1.01, H134 1.02, Al93 1.88, Ru145 2.21", "Ru145": "C149 2.12, C146 2.12, C147 2.13, C148 2.14, C150 2.16, N122 2.18, N133 2.21, N136 2.21"}, "bader_charges_e": {"N122": -1.46, "N133": -1.43, "Ru145": 0.85}, "gap_eV": {"r²SCAN+rVV10": 1.18, "HSE06-D3(BJ)": 1.82}, "band_edges_from_the_vacuum_eV": {"r²SCAN+rVV10": {"highest_filled": -4.17, "lowest_empty": -3.0}, "HSE06-D3(BJ)": {"highest_filled": -4.84, "lowest_empty": -3.03}}, "dipole_e_Å": -1.22, "other_bonds_since_the_reactants": "N122–Ru145 and N136–Ru145 formed"}, {"state": "the leaving gas", "is": "a molecule of C₅H₆", "lengths_Å": {"H123–C156": 1.1}, "bonded_neighbours_Å": {"H123": "C156 1.10", "C156": "H161 1.10, H123 1.10, C160 1.50, C157 1.50", "C157": "H162 1.08, C158 1.35, C156 1.50", "C158": "H163 1.08, C157 1.35, C159 1.46", "C159": "H164 1.08, C160 1.35, C158 1.46", "C160": "H165 1.08, C159 1.35, C156 1.50"}, "bader_charges_e": {"H123": 0.03, "C156": 0.02, "C157": -0.05, "C158": -0.04, "C159": -0.04, "C160": -0.05}, "homo_lumo_gap_eV": {"r²SCAN+rVV10": 4.15, "HSE06-D3(BJ)": 5.0}}, {"state": "the settled product", "bonded_neighbours_Å": {"N122": "H125 1.01, H124 1.02, Al90 1.87, Ru145 2.17", "N133": "H135 1.01, H134 1.03, Al93 1.88, Ru145 2.21", "Ru145": "C150 2.11, C147 2.13, C148 2.13, C149 2.14, C146 2.15, N122 2.17, N133 2.21, N110 2.22"}, "bader_charges_e": {"N122": -1.42, "N133": -1.47, "Ru145": 0.85}, "gap_eV": {"r²SCAN+rVV10": 1.24, "HSE06-D3(BJ)": 1.9}, "dipole_e_Å": -1.16}], "vibrations_at_its_top": {"method": "r²SCAN+rVV10, harmonic, with imaginary wavenumbers written as negative", "moving_atoms": "C10H15N2Ru", "zero_point_energy_less_the_reactants_eV": -0.16, "wavenumbers_per_cm": [3423, 3358, 3234, 3227, 3221, 3216, 3209, 3207, 3204, 3195, 3181, 3113, 3027, 2775, 1636, 1611, 1586, 1516, 1431, 1429, 1417, 1407, 1388, 1370, 1364, 1332, 1271, 1262, 1157, 1122, 1117, 1100, 1088, 1073, 1067, 1061, 1044, 1015, 1013, 1006, 991, 957, 924, 905, 897, 887, 861, 856, 843, 840, 830, 825, 819, 811, 722, 719, 689, 654, 600, 593, 588, 573, 522, 483, 444, 442, 399, 348, 328, 318, 301, 260, 227, 182, 152, 123, 101, 89, 80, 68, 46, 38, 31, -555]}, "positions_Å": {"saddle 2": "Al90 4.47 1.56 15.04; Al93 7.15 0.01 15.11; N122 4.50 1.44 16.91; H123 4.82 1.96 18.29; H124 3.63 0.95 17.16; H125 5.24 0.76 17.07; N133 7.31 -0.06 17.07; H134 7.38 -1.10 17.16; H135 8.28 0.25 17.16; Ru145 7.19 0.16 19.41; C146 8.58 -1.30 20.06; C147 7.57 -1.06 21.06; C148 7.65 0.31 21.47; C149 8.69 0.92 20.68; C150 9.29 -0.08 19.85; H151 8.77 -2.25 19.57; H152 6.85 -1.78 21.42; H153 7.00 0.80 22.17; H154 8.97 1.96 20.71; H155 10.10 0.10 19.16; C156 5.38 1.82 19.40; C157 4.97 2.61 20.55; C158 4.25 1.81 21.41; C159 4.25 0.48 20.91; C160 4.99 0.42 19.74; H161 6.40 2.06 19.00; H162 5.22 3.65 20.68; H163 3.77 2.14 22.32; H164 3.68 -0.34 21.33; H165 4.83 -0.37 19.01", "the surface after the step": "Al90 4.49 1.54 15.03; Al93 7.15 0.02 15.02; N122 4.50 1.56 16.90; H124 4.06 2.44 17.16; H125 3.81 0.87 17.21; N133 7.19 0.09 16.90; H134 7.08 -0.84 17.29; H135 8.14 0.31 17.16; Ru145 6.19 1.52 18.26; C146 6.46 0.33 20.00; C147 5.12 0.82 19.97; C148 5.18 2.26 19.99; C149 6.56 2.63 20.03; C150 7.37 1.45 20.07; H151 6.74 -0.71 19.98; H152 4.22 0.22 19.94; H153 4.34 2.94 20.02; H154 6.93 3.65 20.05; H155 8.44 1.40 20.22"}}], "rates": {"about": "Rates are by transition-state theory, from each named method's energies on r²SCAN+rVV10's structures, with a value for each temperature. The spread is the range of the methods' logarithms. rev-vdW-DF2 and optB88-vdW are close kin, so their agreement shows little. Gases are ideal, with their translation, rigid rotation, symmetry number and spin. Calculated vibrations are r²SCAN+rVV10's harmonic ones, of the whole molecule and of the surface's light atoms that it engages. A small imaginary one counts as real, and any under 50 cm⁻¹ is raised to that. Every site is taken to cover 0.2 nm², to match the calculated one, to ignore its neighbours and to trap each molecule that strikes it while it's empty. Desorption follows from that by detailed balance. “At once” marks a constant over kT/h, about 10¹³ s⁻¹, where this theory fails and no spread is given. A reaction's rate is how fast an unreacted site is converted for good, if that were its only reaction. A product can fall back until its by-product leaves, or until a further step uses it up, which is assumed to take a second. Only the time that a site spends unreacted is counted, so a rate can exceed that step's. The rate includes the wait for a molecule, so it can't exceed the collisions, and methods that all reach that limit may still differ on the barrier. Tunnelling, other conformers and a weakly bound molecule's free gliding are left out, so the spread isn't the whole error. These are single steps on an ideal face, and not rates of growth.", "celsius": [150, 250, 350, 450], "gas_pressure_Pa": 10, "log10_collisions_with_a_site_per_second": [4.2, 4.2, 4.1, 4.1], "the_whole_molecule": {"vibrations": "calculated", "entropy_of_adsorption_J_per_mol_K_at_250_C_and_1_bar": -158, "desorption": {"log10_prefactor_per_second_at_250_C": 16.2, "arrhenius_activation_energy_eV_at_250_C": {"r²SCAN+rVV10": 0.45, "rev-vdW-DF2": 0.35, "optB88-vdW": 0.54, "HSE06-D3(BJ)": 0.48, "ωB97M-V": 0.53}, "log10_rate_constant_per_second": {"r²SCAN+rVV10": [10.8, 11.9, 12.6, 13.0], "rev-vdW-DF2": [12.0, 12.8, "at once", "at once"], "optB88-vdW": [9.8, 11.1, 11.9, 12.4], "HSE06-D3(BJ)": [10.5, 11.6, 12.3, 12.8], "ωB97M-V": [9.8, 11.1, 11.9, 12.4], "spread": [2.2, 1.7, null, null]}}, "log10_share_of_sites_taken_if_it_did_not_react": {"r²SCAN+rVV10": [-6.6, -7.7, -8.4, -8.9], "rev-vdW-DF2": [-7.8, -8.6, -9.2, -9.6], "optB88-vdW": [-5.6, -6.9, -7.7, -8.3], "HSE06-D3(BJ)": [-6.2, -7.4, -8.2, -8.7], "ωB97M-V": [-5.6, -6.9, -7.7, -8.3], "spread": [2.2, 1.7, 1.5, 1.3]}}, "reactions": [{"equation": "N–H* + RuCp₂ → N–Ru(C₅H₅)* + CpH", "vibrations": "calculated", "over_its_transition_state_from_the_bound_molecule": {"log10_prefactor_per_second_at_250_C": 12.8, "arrhenius_activation_energy_eV_at_250_C": {"r²SCAN+rVV10": 3.46, "rev-vdW-DF2": 3.39, "optB88-vdW": 3.31, "HSE06-D3(BJ)": 3.66}, "log10_rate_constant_per_second": {"r²SCAN+rVV10": [-28.4, -20.5, -15.2, -11.3], "rev-vdW-DF2": [-27.5, -19.8, -14.6, -10.8], "optB88-vdW": [-26.6, -19.1, -13.9, -10.2], "HSE06-D3(BJ)": [-30.8, -22.4, -16.8, -12.7], "spread": [4.2, 3.3, 2.9, 2.5]}}, "log10_reverse_rate_constant_per_second": {"r²SCAN+rVV10": [12.7, 12.7, 12.7, 12.7], "rev-vdW-DF2": [12.8, 12.8, 12.8, 12.8], "optB88-vdW": [12.4, 12.5, 12.5, 12.6], "HSE06-D3(BJ)": [12.5, 12.6, 12.6, 12.6], "spread": [0.4, 0.3, 0.3, 0.2]}, "log10_chance_that_a_colliding_molecule_reacts_before_it_leaves": {"r²SCAN+rVV10": [-39.3, -32.4, -27.7, -24.3], "rev-vdW-DF2": [-39.5, -32.6, -27.9, -24.5], "optB88-vdW": [-36.4, -30.1, -25.8, -22.7], "HSE06-D3(BJ)": [-41.2, -34.0, -29.1, -25.5], "spread": [4.8, 3.9, 3.3, 2.8]}, "log10_rate_per_site_per_second": {"r²SCAN+rVV10": [-35.0, -28.2, -23.6, -20.2], "rev-vdW-DF2": [-35.3, -28.5, -23.8, -20.4], "optB88-vdW": [-32.2, -25.9, -21.7, -18.6], "HSE06-D3(BJ)": [-37.0, -29.8, -24.9, -21.4], "spread": [4.8, 3.9, 3.2, 2.8]}}]}, "notes_on_the_results": {"doubts": ["The slab is undoped, so the field of the crystal's spontaneous polarisation isn't screened by carriers. Its lowest empty level lies at its back, which narrows its gap and can take an adsorbate's electron."]}, "run_times": ["placing of the adsorbate's starts, by geometry alone: 5 s on 4 vCPUs (Intel Xeon).", "relaxations with a learned potential, and not DFT, 2 runs (165 atoms): 1 to 63 s each on one shared H100.", "anneals by molecular dynamics, and relaxations with a learned potential, and not DFT, 3 runs (154 to 165 atoms): 34 to 64 s each on one shared H100.", "search for poses with the learned potential PET-MAD-S 1.6.0 and D3 (165 atoms): 1,654 s on 16 vCPUs (Intel Xeon).", "r²SCAN+rVV10 relaxation, with the learned potential PET-MAD choosing the steps, 14 runs (144 to 165 atoms): 23 to 567 s each on 16 vCPUs (AMD EPYC, Intel Xeon).", "r²SCAN+rVV10 single point, with a search for lower electronic states, 17 runs (144 to 165 atoms): 37 to 318 s each on 16 vCPUs (AMD EPYC, Intel Xeon).", "r²SCAN+rVV10 relaxation of a molecule in the DFT code, with the learned potential PET-MAD choosing the steps, 3 runs (11 to 21 atoms): 31 to 87 s each on 8 vCPUs (AMD EPYC, Intel Xeon).", "r²SCAN+rVV10 single point of a molecule in the DFT code, with a search for lower electronic states, 3 runs (11 to 21 atoms): 45 to 65 s each on 8 vCPUs (AMD EPYC, Intel Xeon).", "search for the step's paths with the learned potential PET-MAD and D3(BJ) (165 atoms): 6,543 s on 32 vCPUs (Intel Xeon).", "first guesses at the step's saddles with the learned potential PET-MAD and D3(BJ) (165 atoms): 543 s on 16 vCPUs (AMD EPYC).", "searches for saddles and their ends with a learned potential, and not DFT, 3 runs (165 atoms): 50 to 760 s each on one shared H100.", "turning groups about their bonds, with no energies: 3 s on 4 vCPUs (AMD EPYC).", "checks of the proposed structures with the learned potential PET-MAD and D3(BJ) (165 atoms): 442 s on 8 vCPUs (AMD EPYC).", "r²SCAN+rVV10 search for saddles and their ends in the DFT code, with the learned potential PET-MAD choosing the steps, 2 runs (165 atoms): 994 to 1,113 s each on 32 vCPUs (Intel Xeon).", "r²SCAN+rVV10 search for saddles and their ends in the DFT code, with the learned potential PET-MAD choosing the steps, 3 runs (165 atoms): 1,021 to 4,797 s each on 16 vCPUs (AMD EPYC, Intel Xeon).", "rev-vdW-DF2 single point of a molecule in the DFT code, with a search for lower electronic states, 3 runs (11 to 21 atoms): 20 to 125 s each on 8 vCPUs (AMD EPYC, Intel Xeon).", "optB88-vdW single point of a molecule in the DFT code, with a search for lower electronic states, 3 runs (11 to 21 atoms): 22 to 124 s each on 8 vCPUs (AMD EPYC, Intel Xeon).", "HSE06-D3(BJ) single point of a molecule in the DFT code, with a search for lower electronic states (21 atoms): 8 s on one H200.", "HSE06-D3(BJ) single point of a molecule in the DFT code, with a search for lower electronic states, 2 runs (11 atoms): 22 to 138 s each on 8 vCPUs (AMD EPYC, Intel Xeon).", "rev-vdW-DF2 single point, with a search for lower electronic states, 4 runs (144 to 165 atoms): 28 to 131 s each on 16 vCPUs (AMD EPYC, Intel Xeon).", "optB88-vdW single point, with a search for lower electronic states, 4 runs (144 to 165 atoms): 27 to 107 s each on 16 vCPUs (AMD EPYC, Intel Xeon).", "HSE06-D3(BJ) single point, with a search for lower electronic states (144 atoms): 23 s on one H200.", "rev-vdW-DF2 single points on 5 structures in the DFT code, with a search for lower electronic states (165 atoms): 589 s on 16 vCPUs (AMD EPYC).", "optB88-vdW single points on 5 structures in the DFT code, with a search for lower electronic states (165 atoms): 268 s on 16 vCPUs (AMD EPYC).", "HSE06-D3(BJ) single points on 5 structures in the DFT code, with a search for lower electronic states (165 atoms): 749 s on 16 vCPUs (AMD EPYC).", "HSE06-D3(BJ) single point, with a search for lower electronic states, 3 runs (154 to 165 atoms): 117 to 426 s each on 16 vCPUs (AMD EPYC, Intel Xeon).", "rev-vdW-DF2 single points on 4 structures in the DFT code, with a search for lower electronic states (165 atoms): 313 s on 16 vCPUs (AMD EPYC).", "optB88-vdW single points on 4 structures in the DFT code, with a search for lower electronic states (165 atoms): 253 s on 16 vCPUs (AMD EPYC).", "HSE06-D3(BJ) single points on 4 structures in the DFT code, with a search for lower electronic states (165 atoms): 1,009 s on 16 vCPUs (Intel Xeon).", "r²SCAN+rVV10 force constants by finite differences in the DFT code, 17 runs (144 to 165 atoms): 200 to 2,092 s each on 16 vCPUs (AMD EPYC, Intel Xeon).", "r²SCAN+rVV10 force constants by finite differences in the DFT code, 2 runs (11 to 21 atoms): 253 to 1,027 s each on 8 vCPUs (AMD EPYC).", "ωB97M-V single point, with a search for lower electronic states (144 atoms): 23 s on one H200.", "ωB97M-V single point of a molecule in the DFT code, with a search for lower electronic states (21 atoms): 20 s on one H200.", "ωB97M-V single point, with a search for lower electronic states, 2 runs (154 to 165 atoms): 358 to 1,634 s each on 16 vCPUs (AMD EPYC, Intel Xeon)."]}